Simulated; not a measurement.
{"material": "amorphous SiO₂/largely crystalline HfO₂ with an oxide layer of 75% Sm and 25% Rb", "family": "dipole layers between amorphous silica and largely crystalline hafnia", "design": {"dopant": "Rb", "codopant": "Sm", "share": 75}, "added_cations_1e14_per_cm2": {"Rb": 1.81, "Sm": 5.44}, "method": "Learned potentials made this structure. NEP89 quenched the two films, and PET-MAD relaxed them, and then, with every mass set to 25 u, melted the middle of the stack at 5000 K, held it at 3200 K for 4.5 ps, cooled it to 1400 K in 9 ps and then to 100 K, and relaxed it. r²SCAN in our DFT code at 500 eV (PAW, Γ point, dipole correction) then relaxed it for up to 12 steps, towards 0.12 eV/Å. Atoms tagged 0 stayed where the potentials put them, and those tagged 2 moved as one body. The undoped stacks' and crystalline oxides' values were calculated beforehand in our DFT code, with the same PAW files. A threshold shift is the vacuum step of a blank, which is the same stack with a layer of HfO₂, less this stack's. The learned potential is poor for open 4f shells, so it melted Y in place of Sm, and only the DFT relaxation tells the two apart. There Sm is trivalent, with its 4f electrons held in the core, so their levels are left out of the gap.", "check_against_measurements": "This method missed its check: for six elements, differences between mean shifts were 0.32 V off, where 0.25 was allowed and predicting no change gives 0.44. That supports a large change's direction, and not its size. The other quantities are unchecked. No measured shift was compared for Rb. No measured shift was compared for Sm.", "limits": "There is no silicon channel, gate metal or fixed charge, and the layer was put at the interface by hand. The potentials have no explicit long-range electrostatics. PET-MAD's energies favour large dipoles more than r²SCAN's do, so it probably exaggerates differences between layers. The slab's free faces can set its gap. The melt's height is fixed by an assumed volume for each oxide, which the added thickness mostly repeats.", "note": "This is one small glass. Its step scatters from glass to glass by 0.6 to 1.2 V, depending on the layer, so only the mean of many is a prediction. A state's shares are as our DFT code divides it among the atoms, and another division would give other shares.", "caution": "Some of these results are doubtful; see the notes after them.", "zero_of_the_shifts": "The blank only adds HfO₂ to HfO₂, which should shift nothing, yet its vacuum step lies 0.26 ± 0.05 V from that of the stack with no layer, for an unknown cause. So the zero of these shifts is unsure by about that much, and those from the blank were mostly more negative than the measured ones.", "threshold_shift_of_all_cells_V": {"mean": -0.799, "standard_error": 0.088, "cells": 126, "mean_from_the_stack_with_no_layer": -0.53}, "r2SCAN": {"vacuum_step_hafnia_less_silica_eV": -0.036, "slab_gap_eV": 4.033, "highest_filled_state_shares": {"O": 0.94, "Si": 0.02, "Hf": 0.0, "Sm": 0.02, "Rb": 0.01}, "lowest_empty_state_shares": {"O": 0.66, "Si": 0.3, "Hf": 0.0, "Sm": 0.01, "Rb": 0.03}, "threshold_shift_V": -1.786, "largest_force_left_eV_per_angstrom": 0.092, "dopants": {"Rb": {"effective_coordination_number": 7.46, "oxygen_bond_angstrom": 3.125, "share_of_its_oxygens_on_Si": 0.76, "share_of_its_oxygens_on_Hf": 0.24}, "Sm": {"effective_coordination_number": 5.36, "oxygen_bond_angstrom": 2.3, "share_of_its_oxygens_on_Si": 0.41, "share_of_its_oxygens_on_Hf": 0.66}}, "Si_O_Si_bridges": 43, "oxygens_on_one_Si": 10, "O_O_bonds": 0}, "structure_from_the_learned_potentials": {"cell_angstrom": [10.5, 10.5, 29.0], "elements": "O O Si O O O O O O Si Si Si Si O O Si O Si O O O Si Si O O Si O O Si O O O O Si O Si Si O O Si O O O O O O O O Si O O O Si O O O O Si Si Si Si O Si Si O O O O O Si O O Hf O O Hf O Hf Hf O O O Hf Hf O O Hf O Hf O Hf O O O Hf O Hf O O O O O Hf O O O O O O O O O O O O O O O O Hf O O Hf Hf O O O Hf O O Hf Hf O O O Hf O O Hf Hf O Hf Hf Hf O Sm O Sm Sm O O O Sm Sm O Sm O Rb O O O Rb", "tags": "110010010100100011101110111010101001111001101001011001010110000100111010212121212121211122222212111112212222111211112111111211222211222212212122111111111111111111", "positions_angstrom": [[1.95, 4.061, 12.45], [3.613, 10.325, 11.284], [0.344, 5.976, 6.123], [9.718, 9.804, 5.312], [5.03, 1.662, 10.044], [4.152, 6.838, 7.81], [7.251, 0.693, 5.196], [2.13, 6.091, 13.915], [0.529, 8.757, 7.431], [4.557, 1.109, 11.534], [0.458, 9.596, 8.803], [3.5, 6.407, 6.383], [9.96, 8.27, 14.905], [6.832, 5.11, 6.674], [0.654, 3.058, 7.855], [5.507, 4.121, 6.542], [7.128, 10.049, 9.681], [8.349, 9.374, 10.582], [7.792, 5.927, 8.862], [6.113, 8.684, 7.816], [1.664, 2.464, 10.26], [5.551, 3.111, 9.56], [7.754, 6.291, 10.405], [4.323, 5.068, 5.926], [0.701, 8.237, 13.809], [2.222, 7.745, 13.645], [6.359, 4.469, 12.597], [5.189, 3.599, 8.05], [0.487, 2.124, 9.191], [5.562, 2.706, 5.67], [6.213, 6.338, 10.874], [8.28, 10.356, 7.4], [8.465, 2.805, 12.352], [6.818, 10.139, 8.083], [4.544, 0.043, 5.28], [1.928, 2.489, 11.926], [5.364, 5.169, 11.588], [5.701, 0.986, 12.629], [9.629, 9.369, 9.607], [5.759, 1.071, 5.833], [3.595, 9.379, 7.43], [4.17, 8.332, 9.809], [7.135, 3.239, 9.906], [9.48, 6.137, 7.053], [3.504, 2.189, 12.137], [8.721, 3.647, 7.404], [3.735, 7.748, 5.421], [1.686, 9.121, 9.79], [0.486, 8.895, 5.796], [9.618, 2.59, 9.951], [8.259, 7.737, 10.834], [1.92, 6.02, 6.601], [4.563, 8.34, 8.234], [8.66, 5.059, 11.084], [1.916, 9.595, 5.352], [4.743, 4.214, 10.431], [0.292, 7.362, 5.227], [2.985, 8.962, 10.762], [8.463, 3.335, 10.859], [8.717, 0.44, 5.928], [3.476, 9.358, 5.802], [0.119, 4.393, 5.645], [10.071, 3.192, 6.639], [3.075, 4.92, 13.302], [9.642, 1.796, 5.926], [0.574, 0.648, 8.427], [2.61, 8.042, 12.047], [0.889, 1.59, 12.687], [4.031, 5.741, 12.274], [8.234, 5.179, 7.541], [8.533, 10.123, 11.943], [5.866, 0.78, 7.43], [6.446, 5.926, 22.277], [3.995, 4.097, 14.362], [4.698, 7.04, 21.986], [6.498, 6.979, 18.355], [6.445, 4.553, 23.749], [4.385, 3.962, 16.482], [1.199, 3.262, 23.377], [8.788, 7.27, 14.374], [2.948, 4.554, 23.748], [0.634, 5.39, 17.9], [8.198, 8.513, 23.373], [1.247, 9.641, 19.693], [1.2, 9.768, 21.79], [8.322, 0.487, 18.209], [8.497, 3.296, 15.99], [9.831, 3.223, 19.898], [2.946, 5.926, 22.275], [2.947, 9.803, 23.749], [9.947, 0.68, 22.273], [9.947, 4.556, 23.75], [2.948, 2.112, 23.804], [6.448, 7.362, 23.802], [1.052, 4.526, 19.692], [1.199, 4.517, 21.793], [9.78, 6.956, 18.1], [5.349, 5.244, 17.861], [2.996, 5.469, 16.556], [6.329, 8.4, 19.797], [4.267, 2.978, 18.481], [8.196, 4.518, 21.794], [8.198, 3.262, 23.377], [9.881, 5.78, 20.131], [9.948, 2.114, 23.801], [2.946, 7.362, 23.8], [4.698, 1.791, 21.987], [9.948, 7.365, 23.801], [5.806, 2.556, 16.202], [10.166, 8.411, 19.444], [5.085, 8.023, 17.441], [8.196, 9.767, 21.789], [6.405, 0.35, 20.094], [9.984, 0.381, 20.175], [7.207, 4.509, 15.064], [2.826, 8.522, 19.029], [8.197, 7.042, 21.985], [8.18, 3.018, 17.994], [6.454, 5.791, 20.133], [9.975, 1.75, 18.497], [2.945, 5.332, 20.078], [4.537, 0.295, 18.003], [8.171, 9.585, 19.587], [6.447, 0.677, 22.276], [6.462, 3.241, 19.912], [2.974, 0.424, 20.132], [9.947, 9.806, 23.743], [1.198, 8.513, 23.373], [4.697, 9.764, 21.792], [1.199, 1.794, 21.986], [8.161, 4.349, 19.638], [2.843, 1.512, 18.065], [4.698, 4.515, 21.791], [6.448, 2.112, 23.803], [6.448, 9.804, 23.748], [4.698, 8.51, 23.375], [9.856, 4.386, 14.898], [8.197, 1.793, 21.985], [2.947, 0.677, 22.277], [4.838, 4.472, 19.693], [1.197, 7.042, 21.984], [4.634, 9.543, 19.552], [9.946, 5.928, 22.277], [4.698, 3.261, 23.375], [10.36, 2.555, 16.702], [9.466, 0.864, 13.406], [3.212, 8.296, 14.778], [6.355, 1.717, 18.295], [8.454, 5.339, 13.567], [1.547, 2.77, 18.935], [2.798, 2.638, 16.397], [8.094, 8.207, 17.992], [3.082, 7.581, 16.853], [6.178, 2.717, 13.926], [8.185, 5.677, 18.041], [1.179, 4.228, 16.074], [1.136, 0.325, 18.069], [6.532, 9.248, 14.764], [8.042, 1.816, 14.823], [0.079, 7.682, 16.366], [9.455, 9.784, 14.923], [2.246, 5.512, 9.787]]}, "structure_after_r2SCAN": {"cell_angstrom": [10.5, 10.5, 29.0], "elements": "O O Si O O O O O O Si Si Si Si O O Si O Si O O O Si Si O O Si O O Si O O O O Si O Si Si O O Si O O O O O O O O Si O O O Si O O O O Si Si Si Si O Si Si O O O O O Si O O Hf O O Hf O Hf Hf O O O Hf Hf O O Hf O Hf O Hf O O O Hf O Hf O O O O O Hf O O O O O O O O O O O O O O O O Hf O O Hf Hf O O O Hf O O Hf Hf O O O Hf O O Hf Hf O Hf Hf Hf O Sm O Sm Sm O O O Sm Sm O Sm O Rb O O O Rb", "tags": "110010010100100011101110111010101001111001101001011001010110000100111010212121212121211122222212111112212222111211112111111211222211222212212122111111111111111111", "positions_angstrom": [[1.911, 4.136, 12.256], [3.401, 10.432, 11.116], [0.344, 5.976, 6.123], [9.718, 9.804, 5.312], [4.969, 1.679, 9.975], [4.152, 6.838, 7.81], [7.251, 0.693, 5.196], [1.917, 6.176, 13.744], [0.529, 8.757, 7.431], [4.48, 1.074, 11.427], [0.458, 9.596, 8.803], [3.5, 6.407, 6.383], [9.75, 8.379, 14.979], [6.832, 5.11, 6.674], [0.654, 3.058, 7.855], [5.507, 4.121, 6.542], [7.127, 10.067, 9.677], [8.354, 9.389, 10.577], [7.799, 5.994, 8.82], [6.113, 8.684, 7.816], [1.668, 2.417, 10.243], [5.499, 3.135, 9.554], [7.684, 6.334, 10.364], [4.323, 5.068, 5.926], [0.381, 8.216, 13.765], [1.945, 7.83, 13.624], [6.2, 4.546, 12.478], [5.189, 3.599, 8.05], [0.471, 2.128, 9.193], [5.562, 2.706, 5.67], [6.109, 6.38, 10.72], [8.28, 10.356, 7.4], [8.353, 2.849, 12.296], [6.818, 10.139, 8.083], [4.544, 0.043, 5.28], [1.939, 2.53, 11.895], [5.225, 5.262, 11.473], [5.626, 0.806, 12.475], [9.602, 9.312, 9.555], [5.759, 1.071, 5.833], [3.595, 9.379, 7.43], [4.141, 8.353, 9.816], [7.085, 3.273, 9.865], [9.48, 6.137, 7.053], [3.535, 2.225, 12.132], [8.721, 3.647, 7.404], [3.735, 7.748, 5.421], [1.645, 9.023, 9.742], [0.486, 8.895, 5.796], [9.605, 2.652, 9.929], [8.181, 7.761, 10.872], [1.92, 6.02, 6.601], [4.563, 8.34, 8.234], [8.575, 5.096, 11.034], [1.916, 9.595, 5.352], [4.624, 4.236, 10.37], [0.292, 7.362, 5.227], [2.917, 8.973, 10.739], [8.411, 3.382, 10.822], [8.717, 0.44, 5.928], [3.476, 9.358, 5.802], [0.119, 4.393, 5.645], [10.071, 3.192, 6.639], [2.915, 5.052, 13.177], [9.642, 1.796, 5.926], [0.574, 0.648, 8.427], [2.477, 8.187, 12.083], [0.91, 1.7, 12.737], [3.906, 5.872, 12.16], [8.234, 5.179, 7.541], [8.629, 10.169, 11.9], [5.866, 0.78, 7.43], [5.969, 5.918, 22.164], [3.785, 4.204, 14.244], [4.22, 7.031, 21.873], [6.045, 6.975, 18.318], [5.967, 4.545, 23.636], [4.024, 3.957, 16.358], [0.721, 3.254, 23.264], [8.49, 7.424, 14.624], [2.471, 4.545, 23.635], [0.282, 5.543, 17.828], [7.72, 8.504, 23.26], [0.765, 9.686, 19.614], [0.722, 9.76, 21.678], [7.867, 0.437, 18.071], [7.969, 3.282, 15.903], [9.433, 3.221, 19.773], [2.468, 5.918, 22.162], [2.469, 9.795, 23.636], [9.47, 0.671, 22.16], [9.47, 4.548, 23.637], [2.47, 2.104, 23.691], [5.97, 7.354, 23.689], [0.591, 4.546, 19.57], [0.721, 4.509, 21.68], [9.321, 6.989, 18.039], [4.922, 5.249, 17.755], [2.59, 5.36, 16.415], [5.954, 8.368, 19.784], [3.794, 2.98, 18.379], [7.718, 4.509, 21.682], [7.72, 3.254, 23.264], [9.419, 5.79, 20.003], [9.47, 2.106, 23.688], [2.469, 7.354, 23.687], [4.22, 1.783, 21.874], [9.47, 7.357, 23.688], [5.499, 2.585, 16.085], [9.65, 8.443, 19.378], [4.46, 8.047, 17.739], [7.718, 9.759, 21.676], [5.93, 0.298, 19.998], [9.492, 0.416, 20.06], [6.78, 4.607, 15.007], [2.274, 8.485, 19.102], [7.719, 7.034, 21.873], [7.774, 3.022, 17.922], [5.99, 5.782, 20.03], [9.5, 1.718, 18.346], [2.487, 5.311, 19.957], [4.046, 0.242, 17.886], [7.709, 9.572, 19.501], [5.969, 0.668, 22.164], [6.009, 3.258, 19.832], [2.471, 0.48, 19.999], [9.469, 9.797, 23.63], [0.721, 8.504, 23.26], [4.219, 9.756, 21.679], [0.721, 1.786, 21.873], [7.729, 4.334, 19.55], [2.412, 1.487, 17.933], [4.221, 4.507, 21.678], [5.97, 2.104, 23.69], [5.97, 9.795, 23.635], [4.22, 8.502, 23.263], [9.428, 4.373, 14.913], [7.719, 1.785, 21.873], [2.469, 0.669, 22.164], [4.378, 4.472, 19.585], [0.719, 7.034, 21.872], [4.178, 9.436, 19.419], [9.469, 5.92, 22.164], [4.221, 3.253, 23.262], [9.782, 2.309, 16.454], [9.38, 1.009, 13.468], [2.806, 8.36, 14.855], [5.886, 1.697, 18.218], [8.151, 5.52, 13.588], [1.04, 2.947, 18.455], [2.531, 2.505, 16.192], [7.608, 8.21, 17.85], [2.391, 7.483, 16.895], [5.744, 2.71, 13.733], [7.754, 5.676, 17.966], [0.759, 4.02, 16.133], [0.682, 0.355, 17.972], [6.504, 9.571, 15.178], [7.605, 1.818, 14.687], [-0.096, 7.814, 16.427], [9.344, 9.913, 15.035], [2.07, 5.527, 9.707]]}, "notes_on_the_results": {"known_limit": "Where our DFT code holds a lanthanide's 4f shell in the core, it uses pslibrary's PAW files with an added f projector. That projector was set by agreement with VASP, so a repeat in VASP isn't wholly independent. "}, "run_times": ["melt and quench of 2 cells with the learned potential PET-MAD, 64 runs (162 atoms): 2,104 to 6,999 s each on 4 vCPUs (AMD EPYC, Intel Xeon).", "r²SCAN relaxation in our DFT code, 127 runs (162 atoms): 196 to 1,359 s each on 16 vCPUs (AMD EPYC, Intel Xeon).", "HSE06 single point in our DFT code, 4 runs (162 atoms): 490 to 1,117 s each on 16 vCPUs (AMD EPYC, Intel Xeon)."]}